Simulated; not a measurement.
{"material": "amorphous Si₇₂B₂₈ oxide", "family": "silicate glasses and oxynitrides", "design": {"base": "Si", "second": "B", "second_percent": 28, "third": null, "third_percent": 0, "fourth": null, "fourth_percent": 0, "nitrogen": 0}, "nominal_atomic_percent": {"B": 9.79, "O": 65.03, "Si": 25.17}, "method": "The learned potential PET-MAD-S 1.6 cooled 6 melts of about 102 atoms (starting temperature 4400 to 4500 K) at 120 K/ps, with its pressure corrected to DFT's, to 45% of their starting temperature, and then to 300 K in a few ps. r²SCAN+rVV10 then relaxed each glass's atoms and volume at 0 K. Springs kept the hot anions from pairing. So fast a quench leaves more disorder than a real glass has, and the composition may really crystallise or unmix. VASP then calculated the cells in r²SCAN+rVV10 at one k-point, without spin. A cell counts as relaxed if no force is over 0.15 eV/Å. A learned potential proposes how the ions follow a strain or a field, and directions in which it slides are pinned. That can leave one cell's modulus a fifth too high. The moduli are Voigt's averages, an upper bound. Neighbours are counted within 1.32 times the cation's usual distance to its three nearest anions, and their means are over the cations. The mean bond length averages each kind of bond's median. The formation energy is from the elements' crystals and molecules, whose runs had their own cutoff and k-meshes, with no correction. The electrons' responses are plain r²SCAN's. The spectrum is of independent electrons on a finer mesh, with the empty bands raised by HSE06's shift. Tauc's line is fitted where α is 30,000 to 200,000 per cm, and no gap is given where it ends well below the cells' lowest transitions. The index is at 633 nm, from ε∞ in a finite field, with that spectrum's dispersion.", "check_against_measurements": {"summary": "Against measurements on dense films and bulk glasses of oxides and oxynitrides, this method's mean error, and its root-mean-square error in a change, were: density 1% low and 5% (45 cases); Young's modulus 18% low and 21% (29 cases); index 1% high and 3% (34 cases); dielectric constant κ 3% low and 37% (76 cases); Tauc gap 13% low and 23% (31 cases, and 1 with no value). Over amorphous materials of all sorts, they were 1% high and 2% for 50 bond lengths, and 1% high and 13% for 53 coordination numbers. No formation energy or thermal conductivity was compared.", "properties": {"density": {"bar": "met", "least_change_taken_as_resolved": "12%"}, "Young's modulus": {"bar": "missed, with an error in a change of 21% (23% among films), against a bar of 11% and 64% for predicting no change", "least_change_taken_as_resolved": "26%"}, "refractive index": {"bar": "missed, with an error in a change of 4.1% among films, against a bar of 3.5% and 19% for predicting no change", "least_change_taken_as_resolved": "7%"}, "dielectric constant κ": {"bar": "missed, with an error in a change of 37% (45% among films), against a bar of 15% and 90% for predicting no change", "least_change_taken_as_resolved": "57%"}, "Tauc gap": {"bar": "missed, with an error in a change of 23%, against a bar of 9% and 39% for predicting no change", "least_change_taken_as_resolved": "26%"}, "mean bond length": {"bar": "missed, with an error in a change of 2.7% among films, against a bar of 2% and 22% for predicting no change", "least_change_taken_as_resolved": "4%"}, "mean coordination number": {"bar": "missed, with an error in a change of 13% (15% among films), against a bar of 10% and 69% for predicting no change", "least_change_taken_as_resolved": "17%"}}}, "density_g_per_cm3": {"mean": 2.117, "standard_error": 0.033, "cells": 6}, "youngs_modulus_gpa": {"mean": 51.808, "standard_error": 2.094, "cells": 6}, "refractive_index": {"mean": 1.469, "standard_error": 0.006, "cells": 4}, "static_dielectric_constant": {"mean": 3.754, "standard_error": 0.068, "cells": 4}, "tauc_gap_ev": {"mean": 8.072, "standard_error": 0.126, "cells": 4}, "mean_coordination": {"mean": 3.714, "standard_error": 0.004, "cells": 6}, "mean_bond_length_angstrom": {"mean": 1.562, "standard_error": 0.001, "cells": 6}, "formation_energy_ev_per_atom": {"mean": -2.855, "standard_error": 0.008, "cells": 6}, "reuss_lower_bound_on_youngs_modulus_gpa": 43.803, "neighbours": {"B": {"O": {"number": 2.983, "median_distance_angstrom": 1.366}}, "O": {"B": {"number": 0.452, "median_distance_angstrom": 1.366}, "Si": {"number": 1.545, "median_distance_angstrom": 1.619}}, "Si": {"O": {"number": 4.0, "median_distance_angstrom": 1.619}}}, "spectrum": {"note": "Near and below the gap it includes the defect states that so fast a quench leaves.", "photon_energy_ev": [7.1, 7.6, 8.1, 8.6, 9.1, 9.6, 10.1, 10.6, 11.1], "epsilon_2": [0.005, 0.011, 0.036, 0.113, 0.334, 0.733, 1.159, 1.378, 1.593]}, "notes_on_the_results": {"remarks": ["HSE06's highest filled and lowest empty levels at Γ, which may be a defect's, lie 7.51, 6.29, 7.06, 7.29 eV apart in the cells. It puts the six levels on each side of the gap 1.15 eV further apart, on average, than r²SCAN does.", "Tauc's line is fitted to the cells' mean r²SCAN spectrum of independent electrons, raised by that much, where α is 30,000 to 200,000 cm⁻¹. α first reaches 10,000 cm⁻¹ at 8.20 eV and 100,000 cm⁻¹ at 9.20 eV.", "The cells' own indices are 1.458, 1.475, 1.482, 1.462, and those cells' mean density is 2.161 g/cm³."]}, "run_times": ["melt and quench on the learned potential PET-MAD-S 1.6, 6 runs (100 to 103 atoms): 3,117 to 4,830 s each on 4 vCPUs (AMD EPYC, Intel Xeon).", "r²SCAN+rVV10 relaxation in VASP, 6 runs (100 to 103 atoms): 241 to 648 s each on 16 vCPUs (AMD EPYC, Intel Xeon).", "r²SCAN response to a field in VASP, 4 runs (100 to 103 atoms): 569 to 1,687 s each on 16 vCPUs (AMD EPYC, Intel Xeon).", "r²SCAN response to a field in VASP (again, by damped steps, as the Born charges had missed their sum rule), 3 runs (100 to 103 atoms): 1,011 to 1,129 s each on 16 vCPUs (Intel Xeon).", "r²SCAN+rVV10 force constants in VASP, 4 runs (100 to 103 atoms): 409 to 739 s each on 16 vCPUs (AMD EPYC, Intel Xeon).", "r²SCAN+rVV10 elastic constants in VASP, 6 runs (100 to 103 atoms): 703 to 1,034 s each on 16 vCPUs (AMD EPYC, Intel Xeon).", "HSE06 levels in VASP, 4 runs (100 to 103 atoms): 112 to 147 s each on 16 vCPUs (AMD EPYC, Intel Xeon).", "r²SCAN optical spectrum in VASP, 4 runs (100 to 103 atoms): 348 to 717 s each on 16 vCPUs (AMD EPYC, Intel Xeon)."]}